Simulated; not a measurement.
{"formula": "KCuPaTe3", "space_group": "Cmcm", "property": "orbital make-up of the electronic states", "method": {"name": "r²SCAN+rVV10, with Löwdin's projections of the states", "program": "our DFT code", "known_error": "In our tests on 61 crystals, our DFT code and VASP agreed within 0.05 eV on a centre and 1 point on a share nine times in ten, but another choice of orbitals often changes a share by 10 to 60% of itself, and typically moves a centre by 0.1 eV, or by 0.3 for an early metal's d and 0.7 for a metal's p."}, "notes": ["Our DFT code projects the states on free atoms' orbitals, made orthogonal by Löwdin's method, and our own script averages over energy, so counts and shares are approximate.", "A shell's centre is the mean energy of the middle 80% of its filled states, over all its element's atoms, and its marks are the means around their 10% and 90% points. Its count includes its share of the bonds, so a formally empty shell has one too.", "Energies are from the valence-band top, and states are counted down to −12 eV, or −17 for K 3p, Pa 6d, Te 5s and Te 5p. A shell may have gaps between its marks, so its centre is a mean and needn't be a level. Weight in a distant band can pull a mark far out, and the centre too.", "In reality the 5f states of Pa are much changed by spin–orbit coupling and by correlation, which are left out, so their figures are only a rough guide.", "The shares of the highest filled and the lowest empty state are means over any states that are degenerate with them. Those within 0.3 eV can differ, since a flatter band nearby can outweigh that state.", "The rest of the states lies in shells that aren't named, such as most elements' outer s, or in no orbital, as between the atoms. Most metals' empty p shells aren't projected on, so their neighbours' counts and shares take in part of that weight.", "The d shell of Pa is wide enough to take in part of the neighbours' states, so its weight in the filled states can be too high.", "These states are calculated without spin–orbit coupling, which would split Te 5p.", "The remaining notes are on the crystal's structure and ground state.", "Few compounds of Pa have been made, so a missing competing phase is likelier than usual.", "A partly filled 5f shell has several states in r²SCAN, and a calculation can end in one that is up to 0.1 eV per atom above the lowest, with another gap and another ranking of the magnetic orders.", "With moments on an open 5f shell, the gap in r²SCAN+rVV10 was typically one to two thirds of HSE06's in our tests, both without spin–orbit coupling, which may narrow them.", "With spin–orbit coupling a gap in r²SCAN+rVV10 is usually too narrow, so it needn't be nearer the real one than the gap without.", "r²SCAN+rVV10 can choose the wrong magnetic order, or give one to a crystal that really has none."], "caution": "The crystal's structure or ground state is in some doubt; see the notes after the results.", "structure": {"cell": {"a": 4.368, "b": 15.289, "c": 11.462}, "sites": [["K", "4c", 0, 0.2518, 0.25], ["Cu", "4c", 0, 0.5314, 0.25], ["Pa", "4a", 0, 0, 0], ["Te", "4c", 0, 0.9302, 0.25], ["Te", "8f", 0, 0.3664, 0.566]], "relaxed_in": "r²SCAN+rVV10", "starting_structure": "a calculated one from the Alexandria database"}, "values": {"filled_shells": {"K 3p": {"electrons_per_atom": 6.0, "centre_eV": -14.66, "lower_mark_eV": -14.7, "upper_mark_eV": -14.6}, "Cu 3d": {"electrons_per_atom": 9.8, "centre_eV": -2.59, "lower_mark_eV": -3.5, "upper_mark_eV": -1.4}, "Pa 6d": {"electrons_per_atom": 2.6, "centre_eV": null, "lower_mark_eV": null, "upper_mark_eV": -1.7}, "Pa 5f": {"electrons_per_atom": 1.9, "centre_eV": -0.74, "lower_mark_eV": -2.9, "upper_mark_eV": 0.0}, "Te 5s": {"electrons_per_atom": 1.7, "centre_eV": -11.2, "lower_mark_eV": -11.7, "upper_mark_eV": -9.4}, "Te 5p": {"electrons_per_atom": 4.5, "centre_eV": -2.8, "lower_mark_eV": -4.4, "upper_mark_eV": -1.3}}, "shares_within_0.3_eV_of_the_valence_band_top_percent": {"Pa 5f": 97, "Te 5p": 1, "Cu 3d": 1}, "shares_within_0.3_eV_of_the_conduction_band_bottom_percent": {"Pa 5f": 75, "Pa 6d": 13, "Te 5p": 6, "Cu 3d": 1, "Te 5s": 1, "the rest": 5}, "shares_of_the_highest_filled_state_percent": {"Pa 5f": 97, "Te 5p": 2, "Cu 3d": 1}, "shares_of_the_lowest_empty_state_percent": {"Pa 6d": 73, "Te 5p": 10, "Cu 3d": 2, "Te 5s": 1, "the rest": 15}}, "ground_state": {"method": "r²SCAN+rVV10", "program": "our DFT code", "energy_above_hull_meV_per_atom": 0, "magnetic_order": "antiferromagnetic"}, "notes_on_the_results": {"notes": ["Part of Pa 6d lies far down, among the s bands, which pull its lower mark down to −11.0 eV, and can pull its centre too, which comes out at −3.94 eV, so neither is given as a value.", "The highest energy at which K 3p holds most of the states is −14.61 eV, and the next band begins 2.35 eV above that.", "The remaining notes are on the crystal's structure and ground state.", "The ground state's moments on protactinium are the spins alone, without the orbital moments that spin–orbit coupling brings. The real moments on protactinium, and their order, may be quite different, or they may vanish.", "The ground state's band edges weren't searched for again with spin–orbit coupling, so its gap with that may be too wide."]}, "run_times": {"this_property": ["Our DFT code, r²SCAN+rVV10 single point with density of states (24 atoms, 48 k-points, 280-point k-mesh for the density of states, spin-polarised): 15 min on 16 vCPUs (Intel Xeon)."]}}